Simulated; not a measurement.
{"case": "As in place of Si at the interface of Ti₅Si₃(10-11) on Si(001)", "method": "The results below are calculated by density functional theory, and not measured. Each follows the name of its functional. The learned potential PET-MAD relaxed 276 starting structures. From its lowest and displacements of the best, r²SCAN in our DFT code (PAW, 500 eV, Gaussian smearing of 0.1 eV) relaxed 27 to 0.02 eV/Å on a shifted 3×3 k-mesh, and gave the listed sites' values on 6×6. The slab has a dipole correction. Its two ends are held, at the distance that PET-MAD's relaxation or else the clean cell gave, unless r²SCAN's stress across it was over 0.3 GPa and so reset that. HSE06, also in our DFT code, ran on the whole cell at r²SCAN's structures. Its value is its difference from r²SCAN on 4×4, added to r²SCAN's. Taking that on 3×3 instead moves the energies and shifts that are given by up to 0.01 eV. For 5 of HSE06's sites our DFT code warned that a state with a gap or unpaired electrons might lie lower, which wasn't pursued. Band edges are the bulk crystal's in the same functional, placed in the cell by the potential at its atoms. For the lower density, only each region's lowest site, and any undistorted rival of a distorted one, were relaxed again by r²SCAN in a wider cell, with spin where they had it and values on 3×3. The meshes leave a change of under about 0.03 eV between the densities unresolved. A site has spin only where a moment is given. Nothing has spin–orbit coupling.", "check_against_measurements": "This method failed its check against measurements: r²SCAN missed 14 segregation and partition energies at silicides and germanides by 0.46 eV (root mean square), against 0.28 eV for guessing zero, though nearly all of those rest on one study each and about half weren't at equilibrium. Its shifts at the lowest site missed 22 measured changes in the effective barrier, mostly at unknown densities of dopant, by 0.26 eV, against 0.29 eV for guessing no change, and had the right sign for only 11 of the 15 that were 0.1 eV or more. No measurement tested the segregation energy from the semiconductor's interior, which site is lowest, the barriers themselves, or any value in HSE06 or at the lower density.", "numerical_checks": "In 24 cases at contacts, r²SCAN single points in VASP came within 0.08 eV of our DFT code's for one segregation energy each and any shift, and a finer k-mesh moved those by up to 0.04 eV. A longer search found no lower site for that energy but for a form of Se in Si that only a dense sheet can take. A slab thinner by a fifth moved four dopants' energies at one contact by up to 0.07 eV from the semiconductor's interior and 0.13 eV from the metal's.", "limits": "This is one ordered interface at 0 K, with one dopant atom in each cell. It has no steps, dislocations, vacancies, clusters or second phases, which can dominate a real sample, and nothing tests whether so much of the dopant would dissolve.", "interface": "Calculated figures here are r²SCAN's, unless another method is named. Ti₅Si₃ (Mn₅Si₃ type, space group P6_3/mcm, with a = 7.45 and c = 5.11 Å before straining) is laid with its (10-11) face on Si(001), and its [1 0 −1 −2] direction along the semiconductor's [1 1 0]. The semiconductor has r²SCAN's own lattice, and the contact is strained to fit it, by −6.4% along that direction and +3.4% across it. That leaves it under a mean compression of 4.1 GPa, which a relaxed film lacks. That stress raises a dopant's energy inside the contact by about 0.13 eV for each 5 Å³ that it adds, and does the opposite for one that shrinks the crystal. This orientation was picked because it fits a small cell, and needn't be the one in which a real film grows. The Si ends in a plane of 4 Si. The next plane has 2 Si and 2 Ti, and the one over it 1 Si. At the interface, 3 Si and 1 Ti lie off the contact's own sites, and are counted with it. The bonds from the semiconductor to the contact, up to 1.2 times the sum of the covalent radii, are 17 Si–Ti of 2.58 to 3.21 Å and 6 Si–Si of 2.39 to 2.49 Å. The slab has 29 Å of the semiconductor under 17 Å of the contact. The contact's far face is held on the strained crystal's sites, and is bare. The clean slab is calculated without spin, though r²SCAN would give the contact moments of up to 0.5 μB an atom. Hydrogen closes every bond of the semiconductor's far face. The learned potential PET-MAD searched over where each crystal ends and how the two lie, with single atoms of Ti and Si added or removed, and r²SCAN relaxed 10 of its lowest structures. The lowest of those was taken. Short anneals with that potential then found no lower arrangement of the same atoms. The search may have missed a lower structure, and kept only abrupt ones, so any mixing or further reaction of the two crystals is left out. The structure wasn't compared with a measured one.", "definitions": "The segregation energy is that of the cell with As on the lowest site found at the interface, less that with it on the lowest found in one side's interior, both in place of Si. It is negative where the dopant prefers the interface, which reaches from about 3.8 Å under the boundary to 3.6 Å over it. The boundary is the height at which Si, below, meets Ti₅Si₃. The energies in sites count from that lowest site at the interface. Every cell is neutral and has one dopant, so in an interior too the dopants form a sheet. Its carriers can pass to the other side, 1 to 2 nm away, so that reference isn't a bulk crystal's at a set Fermi level. The shift is the doped cell's barrier for electrons less the clean cell's, from the electrostatic potential at the deep atoms of each side, so that it includes any band bending in the first 1 to 2 nm. The barrier for holes changes by as much the other way. A barrier lies between the Fermi level and a band edge of bulk Si, and is negative where the Fermi level is in that band. As was also tried in place of Ti or as an interstitial, with DFT only where the potential put that near the lowest. Sites that replace different atoms are compared at the chemical potentials that the crystals Si and Ti₅Si₃ set.", "warnings": ["Some of these results are doubtful; see the notes after them."], "dopant_density_in_1e14_per_cm2": 1.69, "segregation_energy_eV": {"from the interior of Si": {"r2SCAN": -1.12, "HSE06": -1.17}, "from the interior of Ti₅Si₃": {"r2SCAN": 0.03, "HSE06": 0.04}}, "electron_barrier_shift_eV": {"r2SCAN": 0.0, "HSE06": -0.02}, "lowest_site_at_the_interface": {"relaxed_in": "r2SCAN", "place": "the fourth atomic layer of Ti₅Si₃", "sort": "in place of Si", "height_over_the_boundary_A": 3.2, "neighbours": "9 Ti at 2.53 to 2.90 Å", "replaces_atom": 117}, "partition_energy_eV": {"inside Ti₅Si₃ less inside Si": {"r2SCAN": -1.15, "HSE06": -1.21}}, "barriers_eV": {"r2SCAN": {"clean": {"for electrons": 0.11, "for holes": 0.67}, "doped": {"for electrons": 0.11, "for holes": 0.67}}, "HSE06": {"clean": {"for electrons": 0.19, "for holes": 0.96}, "doped": {"for electrons": 0.17, "for holes": 0.98}}}, "at_a_lower_density_in_r2SCAN": {"dopant_density_in_1e14_per_cm2": 0.56, "segregation_energy_eV": {"from the interior of Si": -1.12, "from the interior of Ti₅Si₃": 0.03}, "electron_barrier_shift_eV": 0.0, "neighbours_at_the_interface": "9 Ti at 2.53 to 2.90 Å"}, "over_all_sorts_of_site_in_r2SCAN": {"lowest_sort": {"at the interface": "in place of Si", "inside Si": "in place of Si", "inside Ti₅Si₃": "as an interstitial"}, "segregation_energy_eV": {"from the interior of Si": -1.12, "from the interior of Ti₅Si₃": 0.22}, "electron_barrier_shift_eV": 0.0}, "sites": [{"relaxed_in": "r2SCAN", "place": "the interior of Si", "sort": "in place of Si", "height_over_the_boundary_A": -15.4, "neighbours": "4 Si at 2.43 to 2.44 Å", "replaces_atom": 43, "counts_as_the_interface": false, "energy_eV": {"r2SCAN": 1.12, "HSE06": 1.17}, "raises_the_upper_ends_levels_against_the_lowers_by_eV": {"r2SCAN": 0.18}}, {"relaxed_in": "r2SCAN", "place": "the seventh atomic layer of Si", "sort": "in place of Si", "height_over_the_boundary_A": -8.6, "neighbours": "4 Si at 2.42 to 2.45 Å", "replaces_atom": 48, "counts_as_the_interface": false, "energy_eV": {"r2SCAN": 1.08}, "raises_the_upper_ends_levels_against_the_lowers_by_eV": {"r2SCAN": 0.12}}, {"relaxed_in": "r2SCAN", "place": "the third atomic layer of Si", "sort": "in place of Si", "height_over_the_boundary_A": -3.2, "neighbours": "4 Si at 2.39 to 2.48 Å", "replaces_atom": 89, "counts_as_the_interface": true, "energy_eV": {"r2SCAN": 0.76, "HSE06": 0.75}, "electron_barrier_shift_eV": {"r2SCAN": -0.11, "HSE06": -0.18}}, {"relaxed_in": "r2SCAN", "place": "the first atomic layer of Si", "sort": "in place of Si", "height_over_the_boundary_A": -0.5, "neighbours": "3 Si at 2.40 to 2.54 Å and 3 Ti at 2.61 to 3.01 Å", "replaces_atom": 86, "counts_as_the_interface": true, "energy_eV": {"r2SCAN": 0.56}, "electron_barrier_shift_eV": {"r2SCAN": 0.0}}, {"relaxed_in": "r2SCAN", "place": "the second atomic layer of Ti₅Si₃", "sort": "in place of Si", "height_over_the_boundary_A": 1.5, "neighbours": "3 Si at 2.46 to 2.63 Å and 5 Ti at 2.58 to 2.91 Å", "replaces_atom": 92, "counts_as_the_interface": true, "energy_eV": {"r2SCAN": 0.6}, "electron_barrier_shift_eV": {"r2SCAN": 0.04}}, {"relaxed_in": "r2SCAN", "place": "the fourth atomic layer of Ti₅Si₃", "sort": "in place of Si", "height_over_the_boundary_A": 3.0, "neighbours": "7 Ti at 2.55 to 2.70 Å", "replaces_atom": 113, "counts_as_the_interface": true, "energy_eV": {"r2SCAN": 0.13, "HSE06": 0.13}, "electron_barrier_shift_eV": {"r2SCAN": -0.02, "HSE06": -0.04}}, {"relaxed_in": "r2SCAN", "place": "the fourth atomic layer of Ti₅Si₃", "sort": "in place of Si", "height_over_the_boundary_A": 3.2, "neighbours": "9 Ti at 2.53 to 2.90 Å", "replaces_atom": 117, "counts_as_the_interface": true, "energy_eV": {"r2SCAN": 0.0, "HSE06": 0.0}, "electron_barrier_shift_eV": {"r2SCAN": 0.0, "HSE06": -0.02}}, {"relaxed_in": "r2SCAN", "place": "the interior of Ti₅Si₃", "sort": "as an interstitial", "height_over_the_boundary_A": 7.9, "neighbours": "6 Ti at 2.34 to 2.49 Å", "counts_as_the_interface": false, "energy_eV": {"r2SCAN": -0.22}}, {"relaxed_in": "r2SCAN", "place": "the interior of Ti₅Si₃", "sort": "in place of Si", "height_over_the_boundary_A": 8.6, "neighbours": "9 Ti at 2.50 to 2.78 Å", "replaces_atom": 132, "counts_as_the_interface": false, "energy_eV": {"r2SCAN": -0.02}}, {"relaxed_in": "r2SCAN", "place": "the interior of Ti₅Si₃", "sort": "in place of Si", "height_over_the_boundary_A": 9.0, "neighbours": "9 Ti at 2.55 to 2.75 Å", "replaces_atom": 133, "counts_as_the_interface": false, "energy_eV": {"r2SCAN": -0.03, "HSE06": -0.04}}, {"relaxed_in": "r2SCAN", "place": "the interior of Ti₅Si₃", "sort": "as an interstitial", "height_over_the_boundary_A": 10.0, "neighbours": "6 Ti at 2.35 to 2.48 Å", "counts_as_the_interface": false, "energy_eV": {"r2SCAN": -0.22}}], "change_in_an_electrons_potential_energy": {"about": "In r²SCAN, with the dopant on that lowest site: the median over the other atoms in slices of 4 Å, against the deep atoms of Si.", "height_over_the_boundary_A": [-29, -26, -22, -18, -14, -10, -6, -2, 2, 6, 10, 14, 17], "eV": [0.0, 0.0, 0.0, 0.0, 0.0, 0.0, 0.0, -0.01, -0.03, -0.01, 0.0, 0.0, 0.0]}, "structures": {"about": "Cartesian positions in Å, both relaxed in r²SCAN. The doped one has the lowest site at the interface, and began from PET-MAD's relaxed structure. Atoms count from 1.", "cell": [[-7.6993, 0.0, 0.0], [-3.8496, -7.6993, 0.0], [0.0, 0.0, 60.6858]], "boundary_z": 36.78, "held_atoms": [1, 2, 9, 10, 17, 18, 25, 26, 33, 34, 35, 36, 37, 38, 39, 40, 152, 154, 155, 156, 158, 159, 161, 163, 165, 166], "clean": ["Si -7.370 -7.690 7.873", "Si -7.718 -5.765 9.159", "Si -1.939 -1.915 10.518", "Si -5.753 -7.689 11.878", "Si -7.678 -3.839 13.238", "Si -7.681 -1.914 14.599", "Si -5.756 -5.763 15.960", "Si -5.756 -3.838 17.322", "Si -11.220 -7.690 7.873", "Si -3.869 -5.765 9.159", "Si -5.789 -1.915 10.518", "Si -9.603 -7.689 11.878", "Si -3.828 -3.839 13.238", "Si -3.831 -1.914 14.599", "Si -9.606 -5.763 15.961", "Si -9.606 -3.838 17.322", "Si -3.521 -3.840 7.874", "Si -3.868 -1.915 9.159", "Si -9.639 -5.764 10.518", "Si -9.603 -3.839 11.878", "Si -7.678 -7.688 13.239", "Si -7.681 -5.763 14.599", "Si -1.906 -1.913 15.960", "Si -5.756 -7.688 17.321", "Si -7.371 -3.841 7.873", "Si -7.718 -1.916 9.159", "Si -5.789 -5.764 10.518", "Si -5.753 -3.839 11.878", "Si -11.527 -7.688 13.239", "Si -3.831 -5.763 14.599", "Si -5.756 -1.914 15.960", "Si -9.606 -7.688 17.321", "H -5.897 -7.689 7.670", "H -7.937 -7.690 6.500", "H -9.746 -7.690 7.671", "H -4.087 -7.690 6.500", "H -4.086 -3.840 6.500", "H -2.047 -3.840 7.672", "H -7.940 -3.840 6.501", "H -5.898 -3.841 7.667", "Si -11.531 -7.687 18.682", "Si -3.832 -5.763 20.044", "Si -5.756 -1.911 21.406", "Si -9.607 -7.686 22.770", "Si -3.833 -3.837 24.127", "Si -3.832 -1.915 25.490", "Si -9.604 -5.758 26.847", "Si -9.605 -3.844 28.222", "Si -3.832 0.004 29.569", "Si -7.681 -7.687 18.682", "Si -7.682 -5.763 20.044", "Si -1.907 -1.912 21.405", "Si -5.757 -7.686 22.766", "Si -7.681 -3.836 24.124", "Si -7.684 -1.913 25.487", "Si -5.759 -5.756 26.855", "Si -5.761 -3.826 28.216", "Si -11.532 -7.679 29.554", "Si -7.681 -3.837 18.683", "Si -7.681 -1.912 20.044", "Si -5.757 -5.762 21.404", "Si -5.757 -3.837 22.764", "Si -11.534 -7.685 24.130", "Si -3.834 -5.759 25.492", "Si -5.760 -1.909 26.847", "Si -9.603 -7.681 28.204", "Si -3.837 -3.831 29.579", "Si -3.831 -3.837 18.683", "Si -3.832 -1.912 20.044", "Si -9.606 -5.763 21.406", "Si -9.607 -3.837 22.765", "Si -7.680 -7.686 24.131", "Si -7.680 -5.757 25.487", "Si -1.907 -1.920 26.852", "Si -5.761 -7.692 28.203", "Si -7.680 -3.838 29.588", "Si -7.665 -5.782 30.936", "Si -1.887 -1.881 32.311", "Si -5.769 -7.688 33.749", "Si -7.726 -3.942 35.062", "Si -5.734 -5.123 37.230", "Si -3.861 -5.765 30.925", "Si -5.767 -1.954 32.287", "Si -9.619 -7.684 33.563", "Si -3.773 -3.798 34.903", "Si -3.862 -1.908 36.315", "Si -3.823 -1.909 30.950", "Si -9.620 -5.745 32.238", "Si -9.561 -3.831 33.591", "Si -7.807 -7.612 35.041", "Si -7.991 -5.769 36.622", "Si -1.600 -2.732 38.166", "Si -7.683 -1.887 30.923", "Si -5.757 -5.772 32.342", "Si -5.783 -3.856 33.695", "Si -11.439 -7.677 35.043", "Si -3.586 -5.655 36.329", "Si -5.710 -2.749 37.580", "Ti -5.923 -0.002 37.319", "Ti -9.838 -5.204 38.620", "Si -4.280 -6.632 38.507", "Ti -6.950 -1.699 39.650", "Ti -6.977 -6.441 39.065", "Ti -3.228 -0.216 41.401", "Ti -7.066 -3.207 42.007", "Ti -2.264 -3.077 40.800", "Ti -5.111 -4.234 39.651", "Ti -6.117 -0.516 42.637", "Ti -3.976 -6.638 40.978", "Ti -8.840 -5.607 41.675", "Ti -3.879 -1.599 38.871", "Si -0.881 -1.214 42.049", "Si -7.761 -4.123 39.729", "Si -4.737 -2.297 41.264", "Si -1.609 -0.748 39.568", "Si -6.208 -5.552 41.608", "Si -9.262 -7.418 39.976", "Ti -3.197 -1.780 43.369", "Ti -4.127 -4.504 42.767", "Si -9.357 -3.813 43.352", "Ti -1.945 -0.217 36.853", "Si -7.708 -2.027 36.468", "Ti -7.048 -4.778 44.050", "Ti -3.245 -3.266 45.381", "Ti -7.099 -6.269 46.092", "Ti -10.037 -6.040 44.738", "Ti -5.265 -7.104 43.707", "Ti -7.967 -1.995 44.687", "Ti -5.052 -0.915 45.738", "Si -8.615 -4.232 46.104", "Si -7.943 -7.121 43.739", "Si -4.775 -5.297 45.359", "Si -2.352 -0.915 45.738", "Si -5.540 -2.733 44.109", "Ti -6.177 -3.502 46.712", "Ti -3.204 -0.066 48.112", "Ti -3.201 -4.760 47.406", "Ti -3.249 -6.252 49.436", "Ti -3.257 -1.567 50.138", "Ti -6.177 -1.327 48.790", "Ti -1.412 -2.411 47.751", "Ti -6.168 -6.483 50.765", "Ti -7.968 -5.000 48.722", "Ti -5.061 -3.911 49.795", "Ti -4.130 -7.517 46.783", "Si -8.611 -7.218 50.159", "Si -4.097 -2.416 47.760", "Si -0.926 -0.597 49.405", "Si -9.385 -6.795 47.373", "Si -2.343 -3.908 49.772", "Si -5.530 -5.725 48.144", "Ti -3.197 -3.067 52.125", "Ti -7.042 -0.075 51.419", "Ti -7.083 -1.555 53.446", "Ti -3.233 -4.564 54.147", "Ti -6.163 -4.317 52.818", "Ti -9.083 -5.424 51.832", "Ti -4.117 -0.304 52.753", "Ti -5.032 -6.909 53.796", "Ti -7.941 -2.830 50.830", "Si -4.757 -2.530 54.186", "Si -4.082 -5.433 51.849", "Si -8.607 -3.589 53.407", "Si -5.518 -2.109 51.457", "Si -10.039 -6.909 53.796", "Si -1.673 -1.033 52.164"], "doped": ["Si -7.370 -7.690 7.835", "Si -7.718 -5.765 9.121", "Si -1.940 -1.913 10.481", "Si -5.755 -7.687 11.842", "Si -7.681 -3.836 13.203", "Si -7.685 -1.911 14.564", "Si -5.761 -5.758 15.926", "Si -5.763 -3.833 17.288", "Si -11.220 -7.690 7.835", "Si -3.869 -5.765 9.121", "Si -5.789 -1.913 10.481", "Si -9.605 -7.687 11.841", "Si -3.831 -3.836 13.203", "Si -3.836 -1.911 14.564", "Si -9.611 -5.758 15.926", "Si -9.613 -3.833 17.288", "Si -3.521 -3.840 7.835", "Si -3.868 -1.915 9.121", "Si -9.639 -5.763 10.481", "Si -9.605 -3.838 11.841", "Si -7.681 -7.685 13.203", "Si -7.685 -5.760 14.564", "Si -1.912 -1.909 15.926", "Si -5.763 -7.683 17.287", "Si -7.371 -3.841 7.835", "Si -7.718 -1.916 9.121", "Si -5.790 -5.763 10.481", "Si -5.755 -3.837 11.841", "Si -11.530 -7.685 13.203", "Si -3.836 -5.760 14.564", "Si -5.761 -1.909 15.926", "Si -9.613 -7.683 17.287", "H -5.897 -7.689 7.632", "H -7.937 -7.690 6.462", "H -9.746 -7.690 7.633", "H -4.087 -7.690 6.462", "H -4.086 -3.840 6.462", "H -2.047 -3.840 7.634", "H -7.940 -3.840 6.463", "H -5.898 -3.841 7.629", "Si -11.538 -7.681 18.649", "Si -3.841 -5.757 20.011", "Si -5.766 -1.903 21.374", "Si -9.618 -7.679 22.739", "Si -3.845 -3.829 24.096", "Si -3.846 -1.906 25.459", "Si -9.618 -5.748 26.818", "Si -9.621 -3.833 28.193", "Si -3.849 0.016 29.541", "Si -7.689 -7.681 18.649", "Si -7.691 -5.756 20.011", "Si -1.917 -1.905 21.374", "Si -5.769 -7.678 22.735", "Si -7.693 -3.827 24.094", "Si -7.698 -1.904 25.457", "Si -5.773 -5.746 26.826", "Si -5.776 -3.815 28.187", "Si -11.549 -7.667 29.526", "Si -7.689 -3.831 18.650", "Si -7.690 -1.906 20.012", "Si -5.767 -5.755 21.372", "Si -5.768 -3.829 22.733", "Si -11.545 -7.676 24.099", "Si -3.848 -5.750 25.462", "Si -5.774 -1.899 26.818", "Si -9.619 -7.671 28.175", "Si -3.853 -3.820 29.552", "Si -3.839 -3.832 18.650", "Si -3.841 -1.906 20.011", "Si -9.616 -5.756 21.374", "Si -9.619 -3.830 22.734", "Si -7.692 -7.677 24.100", "Si -7.693 -5.748 25.458", "Si -1.922 -1.910 26.822", "Si -5.777 -7.681 28.175", "Si -7.696 -3.825 29.559", "Si -7.684 -5.768 30.908", "Si -1.906 -1.867 32.284", "Si -5.794 -7.673 33.724", "Si -7.748 -3.926 35.030", "Si -5.761 -5.091 37.203", "Si -3.879 -5.755 30.898", "Si -5.786 -1.940 32.260", "Si -9.636 -7.671 33.538", "Si -3.797 -3.772 34.880", "Si -3.888 -1.893 36.308", "Si -3.841 -1.897 30.922", "Si -9.638 -5.732 32.211", "Si -9.586 -3.816 33.565", "Si -7.833 -7.597 35.027", "Si -8.010 -5.752 36.599", "Si -1.577 -2.712 38.155", "Si -7.701 -1.876 30.896", "Si -5.778 -5.760 32.314", "Si -5.803 -3.843 33.666", "Si -11.463 -7.648 35.008", "Si -3.611 -5.633 36.297", "Si -5.742 -2.714 37.576", "Ti -5.956 0.012 37.290", "Ti -9.848 -5.180 38.589", "Si -4.319 -6.581 38.469", "Ti -6.927 -1.710 39.704", "Ti -6.962 -6.428 39.049", "Ti -3.219 -0.227 41.380", "Ti -7.061 -3.209 42.007", "Ti -2.251 -3.077 40.788", "Ti -5.119 -4.221 39.638", "Ti -6.109 -0.522 42.640", "Ti -3.998 -6.641 40.956", "Ti -8.821 -5.597 41.681", "Ti -3.871 -1.622 38.868", "Si -0.875 -1.214 42.048", "Si -7.760 -4.122 39.724", "Si -4.709 -2.347 41.305", "Si -1.590 -0.739 39.543", "Si -6.207 -5.559 41.612", "As -9.260 -7.389 39.947", "Ti -3.181 -1.771 43.371", "Ti -4.114 -4.522 42.769", "Si -9.348 -3.809 43.354", "Ti -1.971 -0.204 36.827", "Si -7.727 -2.005 36.427", "Ti -7.037 -4.770 44.058", "Ti -3.239 -3.269 45.380", "Ti -7.093 -6.273 46.087", "Ti -10.026 -6.043 44.736", "Ti -5.260 -7.104 43.701", "Ti -7.953 -1.994 44.686", "Ti -5.042 -0.913 45.731", "Si -8.609 -4.233 46.103", "Si -7.931 -7.113 43.721", "Si -4.765 -5.303 45.359", "Si -2.342 -0.918 45.740", "Si -5.524 -2.730 44.095", "Ti -6.169 -3.502 46.705", "Ti -3.199 -0.066 48.111", "Ti -3.195 -4.761 47.405", "Ti -3.245 -6.253 49.434", "Ti -3.254 -1.568 50.136", "Ti -6.173 -1.328 48.789", "Ti -1.405 -2.414 47.752", "Ti -6.165 -6.484 50.763", "Ti -7.963 -5.001 48.722", "Ti -5.058 -3.910 49.793", "Ti -4.124 -7.518 46.784", "Si -8.608 -7.219 50.159", "Si -4.091 -2.417 47.757", "Si -0.922 -0.597 49.404", "Si -9.379 -6.796 47.371", "Si -2.340 -3.909 49.773", "Si -5.525 -5.725 48.142", "Ti -3.197 -3.067 52.125", "Ti -7.040 -0.075 51.418", "Ti -7.083 -1.555 53.446", "Ti -3.233 -4.564 54.147", "Ti -6.163 -4.317 52.818", "Ti -9.081 -5.425 51.831", "Ti -4.117 -0.304 52.753", "Ti -5.032 -6.909 53.796", "Ti -7.939 -2.830 50.830", "Si -4.757 -2.530 54.186", "Si -4.081 -5.433 51.848", "Si -8.607 -3.589 53.407", "Si -5.516 -2.109 51.456", "Si -10.039 -6.909 53.796", "Si -1.673 -1.033 52.164"]}, "notes_on_the_results": {"warnings": ["On some of the other sites r²SCAN's Fermi level reaches a band edge, which limits their shifts.", "In r²SCAN the fit leaves Ti₅Si₃ under a mean pressure of 4.1 GPa, which can move a misfitting dopant's energy there by tenths of an eV from a relaxed film's.", "Inside Ti₅Si₃, r²SCAN puts As 0.19 eV lower as an interstitial, so the main value from there isn't counted from its lowest site.", "In r²SCAN As lies lower inside Ti₅Si₃ than on any site that was found at the interface."]}, "run_times": ["r²SCAN relaxation in our DFT code, 28 runs (166 to 167 atoms): 276 to 595 s each on 16 vCPUs (AMD EPYC).", "search of the dopant's sites with the learned potential PET-MAD (166 atoms): 790 s on 16 vCPUs (AMD EPYC).", "r²SCAN single point in our DFT code, 29 runs (2 to 167 atoms): 3 to 876 s each on 16 vCPUs (AMD EPYC).", "HSE06 single point in our DFT code, 6 runs (166 atoms): 395 to 580 s each on 60 vCPUs (AMD EPYC, Intel Xeon).", "HSE06 single point in our DFT code, 6 runs (166 atoms): 439 to 798 s each on 32 vCPUs (AMD EPYC).", "r²SCAN relaxation in our DFT code, 2 runs (498 atoms): 756 to 1,034 s each on 32 vCPUs (AMD EPYC).", "r²SCAN single point in our DFT code, 4 runs (498 atoms): 583 to 1,893 s each on 60 vCPUs (AMD EPYC, Intel Xeon).", "run in our DFT code that needed a larger machine, 2 runs (498 atoms): 922 s each on 32 vCPUs (AMD EPYC).", "r²SCAN relaxation in our DFT code, 2 runs (498 atoms): 681 to 773 s each on 60 vCPUs (AMD EPYC, Intel Xeon).", "r²SCAN band edges of a bulk crystal in our DFT code, 2 runs (2 atoms): 5 s each on 16 vCPUs (AMD EPYC).", "HSE06 band edges of a bulk crystal in our DFT code (2 atoms): 7 s on 16 vCPUs (AMD EPYC)."]}